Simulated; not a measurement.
{"fragment": "B2", "formula": "B2", "face": "Ru(10-15)", "about": "Part of a survey of atoms and small clusters of C, B, Si and P, some with N or O, which a precursor or co-reactant might leave in the thermal atomic layer deposition of Ru on itself. The slab was cut from the crystal at rev-vdW-DF2's lattice (a = 2.711, c = 4.276 Å), and is 7.2 Å thick, with its lowest 50% of atoms held. It has narrow (0001) terraces, between steps of both close-packed sorts. In rev-vdW-DF2's tests of this slab with Cl, CO and an adatom, a finer k-mesh than the energies' moved an energy of adsorption by up to 0.01 eV (0.6%), a wider cell (where the site was the same) by 0.01 eV (0.6%), and more held layers by 0.13 eV (7.0%), where the percentages are of those energies' mean size.", "method": "Plane-wave PAW DFT. rev-vdW-DF2 made the structures and vibrations, from starts that learned potentials proposed, and r²SCAN+rVV10, optB88-vdW and RPBE are single points on those structures. optB88-vdW is close kin to rev-vdW-DF2, so their agreement shows little, and RPBE has no dispersion, so it binds large fragments too weakly. A star marks what is adsorbed. Each fragment is alone in its cell on a clean face, where a film that grows is crowded and rough. Energies are electronic, with no zero-point energy unless they say so. The slab is Ru80, with its lowest 40 atoms held, in a cell of 1.35 nm² by 20 Å, with a dipole correction. Its k-mesh is 2×2 shifted for structures and 3×3 for energies, which are extrapolated from a Gaussian smearing of 0.2 eV. Each energy had a search for lower electronic states. rev-vdW-DF2's also tested for a magnet, and the other methods have spin only where it found one. Free molecules and solids were relaxed in rev-vdW-DF2 too, in cells and meshes of their own, and each method has one cutoff for them and the slab. Atoms count as bonded within 1.22 times the sum of their covalent radii plus 0.1 Å, and hollows of different stacking aren't told apart. Wavenumbers are with the slab held still, so by the reduced mass the stretch of a bond to one of its atoms is too low, by up to about half where that atom is much the lighter.", "search": "The learned potential PET-MAD relaxed 40 starts, which were made by docking it at random sites. It then tried 16 changes to the lowest. Another learned potential relaxed 48 more starts. DFT relaxed 4 of the proposed structures.", "known_errors": ["Against 9 binding energies of H, O and small molecules on Ru, Rh and Ir, derived from measurements, the mean absolute error was 0.33 eV (29% of the mean size) in rev-vdW-DF2, 0.49 (43%) in r²SCAN+rVV10, 0.33 (29%) in optB88-vdW and 0.29 (25%) in RPBE. In rev-vdW-DF2, all of them were too strong. RPBE's error is mostly that of NH₃ and two alkanes, which it binds too weakly or not at all. In rev-vdW-DF2, 7 differences between them of over 0.2 eV (0.61 on average) were 25% off, and 100% had the right sign. So rev-vdW-DF2 missed our pass mark (0.2 eV and 25%, with differences under 50% off and 85% right in sign). Trends between faces are barely tested. No measured case had a halogen, a precursor or a large ligand, or was on Mo or a compound.", "No measured case had B, Si, P, a bare cluster or a C–C scission, and the error in an energy of formation grows with each atom.", "A random 75 early fragments were searched again, about three times as hard and from another seed. In rev-vdW-DF2 that found a state over 0.1 eV lower (3% of a mean formation energy) in 6 of them, by at most 0.8 eV. The larger ones among them had had about 50 to 65 starts on PET-MAD, where later ones have 112."], "first_starts_that_became_something_else_on_PET-MAD": {"2 B*": 3}, "formation_energy_eV": {"reaction": "2 BH3(g) → B2* + 3 H2(g)", "rev-vdW-DF2": -2.93, "r²SCAN+rVV10": -3.16, "optB88-vdW": -2.55, "RPBE": -2.33, "range": "0.83 eV, 30% of their mean size (0.61 eV without RPBE)", "signs": "agree"}, "formation_energy_per_atom_eV": {"rev-vdW-DF2": -1.46, "r²SCAN+rVV10": -1.58, "optB88-vdW": -1.28, "RPBE": -1.17}, "in_rev-vdW-DF2": {"bonded": "B to 5 Ru; B to 3 Ru", "bonds_to_the_slab_Å": {"B1–Ru(s)": [2.04, 2.04, 2.26, 2.27, 2.57], "B2–Ru(s)": [1.94, 2.18, 2.18]}, "own_bonds_Å": {"B1–B2": 1.63}, "bader_charge_e": -0.16, "bader_charges_e": {"B1": -0.07, "B2": -0.09}, "work_function_eV": {"clean": 4.87, "with_it": 4.96}, "d_band_centre_of_the_bonded_atoms_when_clean_eV": -1.53, "largest_move_of_a_slab_atom_Å": 0.21, "wavenumbers_cm-1": "240 281 396 495 584 1012", "poses_and_their_eV_above_it_on_the_structures_mesh": [["B to 5 Ru; B to 3 Ru", 0.0], ["B to 4 Ru; B to 3 Ru", 0.05]], "structure_Å": "B1 0.00 0.00 0.00; B2 -1.62 -0.17 0.08; Ru(s) 1.21 0.13 -2.26; Ru(s) -1.14 1.30 -1.46; Ru(s) -0.84 -1.51 -1.46; Ru(s) 1.24 1.62 -0.05; Ru(s) 1.56 -1.31 -0.05; Ru(s) -3.40 -0.37 -0.67"}, "doubts": ["Some of these results are doubtful; see the notes after them."], "notes_on_the_results": {"doubts": ["In DFT 1 of its 4 starts didn't stay whole, and the lowest of those became 2 B*, so this minimum may be a high and short-lived one, whose energy is no guide to how strongly the face binds it."]}, "run_times": ["a search for a fragment's poses with the learned potential PET-MAD (82 atoms): 207 s on 16 vCPUs (Intel Xeon).", "relaxations with a learned potential, and not DFT (82 atoms): 5 s on one shared H100.", "rev-vdW-DF2 relaxation of a slab, 5 runs (80 to 82 atoms): 45 to 342 s each on 16 vCPUs (AMD EPYC, Intel Xeon).", "rev-vdW-DF2 single point on a slab, with a search for lower electronic states, 4 runs (80 to 82 atoms): 34 to 416 s each on 16 vCPUs (AMD EPYC).", "r²SCAN+rVV10 single point on a slab, with a search for lower electronic states, 2 runs (80 to 82 atoms): 133 to 512 s each on 16 vCPUs (AMD EPYC, Intel Xeon).", "optB88-vdW single point on a slab, with a search for lower electronic states, 2 runs (80 to 82 atoms): 45 to 105 s each on 16 vCPUs (AMD EPYC).", "RPBE single point on a slab, with a search for lower electronic states, 2 runs (80 to 82 atoms): 31 to 67 s each on 16 vCPUs (AMD EPYC).", "rev-vdW-DF2 force constants of an adsorbate by finite differences in the DFT code (82 atoms): 460 s on 16 vCPUs (Intel Xeon)."]}